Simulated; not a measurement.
{"formula": "NbMn4In", "space_group": "F-43m", "property": "plasma frequency and Fermi velocity", "method": {"name": "r²SCAN", "program": "The DFT code and BoltzTraP2 26.3.1", "known_error": "In our tests on 28 metals, its plasma frequencies missed the measured ones by 13% in the median and were mostly too high, most of all in the magnets Fe and FeSn, at 1.7 and 2.6 times the measured."}, "notes": ["BoltzTraP2 interpolated the bands from 275 irreducible k-points. The sums over the Fermi surface are at 300 K, without spin–orbit coupling, averaged over magnetic domains. The plasma frequency is Drude's, unscreened. All electrons are taken to have one mean free path λ, which isn't calculated. Correlations that make electrons heavier are left out.", "These are the figures of the magnetic order that is given, and can change much with that order.", "The remaining notes are on the crystal's structure and ground state.", "r²SCAN can give a metal moments that are too large, or that the real one lacks, and can choose the wrong order."], "caution": "The crystal's structure or ground state is in some doubt; see the notes after the results.", "structure": {"cell": {"a": 7.077}, "sites": [["Nb", "4a", 0, 0, 0], ["Mn", "16e", 0.6244, 0.6244, 0.6244], ["In", "4c", 0.25, 0.25, 0.25]], "relaxed_in": "r²SCAN", "starting_structure": "a calculated one from the Alexandria database"}, "values": {"plasma_frequency_eV": 2.27, "rms_fermi_velocity_1e5_m_per_s": 1.79, "resistivity_times_mean_free_path_1e-16_ohm_m2": 18.8}, "ground_state": {"method": "r²SCAN", "program": "dft", "energy_above_hull_meV_per_atom": 91, "magnetic_order": "antiferromagnetic"}, "notes_on_the_results": {"notes": ["On their own k-mesh, these sums have 0.91 states per eV and atom at the Fermi level.", "The remaining notes are on the crystal's structure and ground state.", "In its magnetic order, a distortion shifts atoms by up to 0.03 Å, which is averaged out in the structure that is given."]}, "run_times": {"this_property": ["r²SCAN single point with band energies, 5 runs (12 atoms, 490 k-points, spin-polarised): from 22 s (bands at 50 k-points) to 2.0 min (bands at 320 k-points) on 16 vCPUs, summing to 5.2 min.", "BoltzTraP2, band interpolation and Boltzmann transport, 3 runs (12 atoms, 14 bands): from 4 s (50 irreducible k-points) to 4 s (275 irreducible k-points) on 4 vCPUs (AMD EPYC), summing to 12 s.", "Together these used 85 vCPU-minutes."]}}